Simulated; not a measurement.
{"title": "Ligand's swap with surface hydrogen, on Ge(100)-(2×1), with one H on each dimer atom: Ti(OiPr)₄ swaps OiPr for the hydrogen of Ge–H", "sort": "ligand's swap with surface hydrogen", "process": "Steps of this sort occur in area-selective deposition. These molecules and this surface are one of many combinations that were calculated for comparison, and need not be a working process.", "equation": "Ge–H* + Ti(OiPr)₄ → Ge–OiPr* + TiH(OiPr)₃", "notation": "A star marks what is bound to the surface. OiPr is isopropoxo.", "surface": "Ge(100)-(2×1), with one H on each dimer atom", "molecules": ["Ti(OiPr)₄, tetraisopropoxotitanium (TTIP)"], "series": [{"series": "on several surfaces: Ti(OiPr)₄ swaps OiPr for the hydrogen of X–H", "what_changes": "the surface", "here": "Ge(100)-(2×1), with one H on each dimer atom"}, {"series": "on Ge(100)-(2×1), with one H on each dimer atom: TiL₄ swaps L for the hydrogen of Ge–H", "what_changes": "the ligand L", "here": "OiPr"}], "method": {"slab": "The slab was cut from the bulk crystal, with 7 atomic layers and an H-capped back. The lowest 2 layers and their H are held. The cell has r²SCAN+rVV10's own lattice constants. For this record DFT relaxed all but the 32 held atoms of the slab's 80 (Ge₅₆H₂₄), in a periodic cell of 11.31 by 11.31 Å at 90° (1.28 nm²) that is 30 Å high.", "dft": "Plane-wave PAW DFT in our DFT code, with a cutoff of 540 eV (around which the plane waves fade out), a 2×2 mesh of k-points shifted from Γ by 0.5 and 0.5 of a step, Gaussian smearing of 0.01 eV and a dipole correction. Each gas is one molecule in a box, at the same cutoff. Structures were converged on r²SCAN+rVV10's own forces, to 0.03 eV/Å unless a doubt says otherwise, by our optimiser, in which a learned potential only chooses the next point. Each energy is then a single point with a search for lower electronic states, magnetic ones included. The values in HSE06-D3(BJ), rev-vdW-DF2, RPBE and ωB97M-V are such single points on r²SCAN+rVV10's structures, and not those methods' own minima or saddles. RPBE has no dispersion term, so can put a state that dispersion binds, as it does a large adsorbed molecule, far too high.", "search": "Paths were searched with the potential PET-MAD (PET-MAD-S 1.6, learned from r²SCAN without spin), with D3(BJ) added. From 2 choices of reacting atoms it relaxed 264 poses with the bonds half made, tried to climb from 42 of them to saddles, and drove the bonds from 20 other starts, and found 16 paths, repeats included. A second learned potential made 162 further searches for saddles and relaxed 200 poses of the adsorbed gas. 3 of the lowest paths were then tried in DFT. The record gives one that runs downhill from the gas if there is one, and otherwise the lowest, preferring those without side reactions. Each saddle has a negative curvature in DFT, and was followed down on both sides. A lower path, or another reaction altogether, may exist. Any barrier between the gas and the path's start wasn't searched for in DFT.", "zero_point_terms": "They are harmonic, from the vibrations of 13 atoms at and around the reacting bonds, with all the others held. Each is for r²SCAN+rVV10's own states, and needn't suit a method whose value is between others. None is given for a value whose free molecule isn't wholly among those atoms.", "warnings": "The optimiser's points go through the program's interface for dynamics, which can warn of a trajectory's energy whenever the search jumps to an unrelated structure. A real change of electronic state at a given structure shows against its single point, and is then listed as a doubt."}, "known_errors": ["This sort of step hasn't been checked against measurements. Where 17 of our saddles' energies from the gas were set against experiments, mostly for small molecules on silicon and metals, r²SCAN+rVV10 was off by 0.38 eV on average (70% of their mean size), and too low in 16. On the same structures the error was 0.30 eV (55%) in rev-vdW-DF2, 0.28 eV (51%) in RPBE.", "In 97 random steps of this kind, searched with one potential, a second search with twice the tries found a path more than 0.1 eV lower, or one with no barrier, in 16, where barriers averaged 0.9 eV. Three slower ones hadn't ended, and neither search can find a mechanism that wasn't among its routes.", "On our structures, mostly of non-metals, VASP's single points repeated 133 of r²SCAN+rVV10's barriers to 0.008 eV on average (1% of their mean size), and 159 reaction energies to 0.012 eV (1%). A finer k-mesh moved such values by under 0.01 eV on average (under 1%), and by 0.17 eV at most.", "Energies are electronic ones, extrapolated to no smearing, with no zero-point, thermal or entropy terms and no spin–orbit coupling. They hold for this slab and coverage, and the slab's size wasn't varied for this case."], "doubts": ["Some of these results are doubtful; see the notes after them."], "reacting_bonds": {"site_and_mechanism": "at a GeH bonded to three Ge", "bonds_to_form": ["Ge50–O85", "Ti81–H74"], "bonds_to_break": ["Ge50–H74"], "bonds_free_to_break_or_stay": ["Ti81–O85"]}, "outcome": "One saddle was found on the path. The path's largest rise is from the path's start to the products apart.", "values": [{"quantity": "barrier", "definition": "The energy of the saddle less that of the path's start.", "eV": {"r²SCAN+rVV10": 1.27, "HSE06-D3(BJ)": 1.31, "rev-vdW-DF2": 1.25, "RPBE": 1.88, "ωB97M-V": 1.33}, "agreement": "The slab's 4 methods with dispersion span 0.08 eV, or 6% of r²SCAN+rVV10's value.", "zero_point_term_to_add_eV": {"r²SCAN+rVV10": -0.03}}, {"quantity": "saddle's energy from the gas", "definition": "The energy of the saddle less that of the reactants apart. It's negative where the saddle lies below the gas's level.", "eV": {"r²SCAN+rVV10": 0.49, "HSE06-D3(BJ)": 0.33, "rev-vdW-DF2": 0.53, "RPBE": 2.39, "ωB97M-V": 0.4}, "agreement": "The slab's 4 methods with dispersion agree on the sign, and span 0.20 eV, or 41% of r²SCAN+rVV10's value. RPBE, without dispersion, has the same sign as r²SCAN+rVV10."}, {"quantity": "reverse barrier", "definition": "The energy of the saddle less that of the path's end.", "eV": {"r²SCAN+rVV10": 0.1, "HSE06-D3(BJ)": 0.12, "rev-vdW-DF2": 0.07, "RPBE": -0.01, "ωB97M-V": 0.28}, "agreement": "The slab's 4 methods with dispersion span 0.21 eV.", "zero_point_term_to_add_eV": {"r²SCAN+rVV10": -0.01}}, {"quantity": "largest rise", "definition": "Each method's own largest rise from one state to a later one, between the reactants and the products, among the states that it calculated. In r²SCAN+rVV10 it's from the path's start to the products apart.", "eV": {"r²SCAN+rVV10": 2.13, "HSE06-D3(BJ)": 2.23, "rev-vdW-DF2": 1.96, "RPBE": 2.4, "ωB97M-V": 2.16}, "agreement": "The slab's 4 methods with dispersion span 0.27 eV, or 13% of r²SCAN+rVV10's value."}, {"quantity": "adsorption energy", "definition": "The energy of the path's start less that of the reactants apart. It's negative where the gas binds, before it reacts. Only places near the reacting sites were searched.", "eV": {"r²SCAN+rVV10": -0.78, "HSE06-D3(BJ)": -0.98, "rev-vdW-DF2": -0.72, "RPBE": 0.51, "ωB97M-V": -0.93}, "agreement": "The slab's 4 methods with dispersion agree on the sign, and span 0.26 eV, or 33% of r²SCAN+rVV10's value. RPBE, without dispersion, has the opposite sign to r²SCAN+rVV10."}, {"quantity": "reaction energy", "definition": "The energy of the products apart less that of the reactants apart. It's negative where the step releases energy. The surface after was relaxed from this path's end, and may not be in its lowest form.", "eV": {"r²SCAN+rVV10": 1.35, "HSE06-D3(BJ)": 1.26, "rev-vdW-DF2": 1.25, "RPBE": 1.25, "ωB97M-V": 1.23}, "agreement": "The slab's 4 methods with dispersion agree on the sign, and span 0.12 eV, or 9% of r²SCAN+rVV10's value. RPBE, without dispersion, has the same sign as r²SCAN+rVV10."}, {"quantity": "reaction energy to the lowest product found", "definition": "The same equation's energy, to the lowest product of a separate search over sites and conformers, which a learned potential proposed and DFT relaxed. No path to that product was calculated. This case's series take this value. Its route or site, before it relaxed: at a GeH bonded to three Ge. In it Ge50 is bonded to O96, Ge47, Ge42 and Ge53; O96 is bonded to C94 and Ge50. It's the lower of the two in r²SCAN+rVV10, but in RPBE the product of the plain reaction energy lies lower.", "eV": {"r²SCAN+rVV10": 1.24, "HSE06-D3(BJ)": 1.13, "rev-vdW-DF2": 1.15, "RPBE": 1.35, "ωB97M-V": 1.09}, "agreement": "The slab's 4 methods with dispersion agree on the sign, and span 0.15 eV, or 12% of r²SCAN+rVV10's value. RPBE, without dispersion, has the same sign as r²SCAN+rVV10."}, {"quantity": "reaction energy before anything leaves", "definition": "The energy of the path's end less that of the reactants apart.", "eV": {"r²SCAN+rVV10": 0.39, "HSE06-D3(BJ)": 0.21, "rev-vdW-DF2": 0.46, "RPBE": 2.4, "ωB97M-V": 0.12}, "agreement": "The slab's 4 methods with dispersion agree on the sign, and span 0.34 eV, or 87% of r²SCAN+rVV10's value. RPBE, without dispersion, has the same sign as r²SCAN+rVV10."}, {"quantity": "desorption energy of what leaves", "definition": "The energy of the products apart less that of the path's end. It includes the surface's relaxation afterwards, and no barrier to it was searched for.", "eV": {"r²SCAN+rVV10": 0.96, "HSE06-D3(BJ)": 1.05, "rev-vdW-DF2": 0.79, "RPBE": -1.15, "ωB97M-V": 1.11}, "agreement": "The slab's 4 methods with dispersion agree on the sign, and span 0.32 eV, or 33% of r²SCAN+rVV10's value. RPBE, without dispersion, has the opposite sign to r²SCAN+rVV10."}], "notes": ["No rate is given, since the barrier or the vibrations that were calculated don't support one."], "states": {"about": "All of these are r²SCAN+rVV10's, unless a key names another method. An atom's number is its place in the cell, and a bonded neighbour is any atom within about 1.3 times the sum of the covalent radii, which at a saddle can be a mere contact. Energies count from the surface before the step, with any arriving gas far away. An imaginary wavenumber is from DFT's curvature along a direction that the optimiser's model gave, so its size is a lower limit. Stiff vibrations are the harmonic ones above 1300 cm⁻¹, of the atoms around the reacting bonds alone. Bader's charges are left out where their basins were doubtful, and on a slab with covalent bonds between like atoms, where their signs can mislead. Löwdin's are on another scale, and are too positive by the electrons that their orbitals miss, as their mean shows. A slab's gap and edges are those of the whole thin slab at its k-points, surface states and underside included, so they aren't the material's own. Those points omit Γ, so they can overstate even the slab's gap, and serve only to compare states. Where a molecule has no bound empty level, its LUMO is a state of its box. The dipole is the whole cell's, and is positive where its positive end is on top.", "in_order": [{"state": "the surface before the step", "is": "a minimum", "lengths_Å": {"Ge50–H74": 1.54}, "stiff_vibrations_per_cm": [2048, 2055], "bonded_neighbours_Å": {"Ge50": "H74 1.54, Ge42 2.45, Ge47 2.45, Ge53 2.50", "H74": "Ge50 1.54"}, "loewdin_charges_e": {"Ge50": 0.1, "H74": -0.02, "mean of all atoms": 0.03}, "gap_eV": {"r²SCAN+rVV10": 1.39, "HSE06-D3(BJ)": 1.79}, "band_edges_from_the_vacuum_eV": {"r²SCAN+rVV10": {"highest_filled": -4.93, "lowest_empty": -3.54}, "HSE06-D3(BJ)": {"highest_filled": -5.11, "lowest_empty": -3.32}}, "dipole_e_Å": -0.01}, {"state": "the arriving gas", "is": "a molecule of TiC₁₂H₂₈O₄", "lengths_Å": {"Ti81–O85": 1.8}, "stiff_vibrations_per_cm": [1303, 1345, 2964], "bonded_neighbours_Å": {"Ti81": "O85 1.80, O96 1.80, O107 1.81, O118 1.81", "O85": "C83 1.41, Ti81 1.80"}, "loewdin_charges_e": {"Ti81": 1.41, "O85": -0.55, "mean of all atoms": 0.04}, "homo_lumo_gap_eV": {"r²SCAN+rVV10": 4.69, "HSE06-D3(BJ)": 5.96}}, {"state": "the path's start", "is": "a minimum", "energy_eV": -0.78, "lengths_Å": {"Ge50–O85": 3.72, "Ti81–H74": 2.71, "Ge50–H74": 1.53, "Ti81–O85": 1.82}, "stiff_vibrations_per_cm": [1304, 1347, 2078, 2108, 2969], "bonded_neighbours_Å": {"Ge50": "H74 1.53, Ge42 2.44, Ge47 2.45, Ge53 2.49", "H74": "Ge50 1.53", "Ti81": "O96 1.80, O107 1.80, O118 1.81, O85 1.82", "O85": "C83 1.42, Ti81 1.82"}, "loewdin_charges_e": {"Ge50": 0.11, "H74": -0.04, "Ti81": 1.41, "O85": -0.55, "mean of all atoms": 0.03}, "gap_eV": {"r²SCAN+rVV10": 1.39, "HSE06-D3(BJ)": 1.79}, "dipole_e_Å": 0.32}, {"state": "the saddle", "is": "a saddle", "energy_eV": 0.49, "lengths_Å": {"Ge50–O85": 1.89, "Ti81–H74": 1.83, "Ge50–H74": 2.16, "Ti81–O85": 2.13}, "angles_deg": {"H74–Ge50–O85": 67, "Ti81–O85–Ge50": 111, "Ge50–H74–Ti81": 112, "O85–Ti81–H74": 69}, "imaginary_wavenumber_per_cm": 53, "stiff_vibrations_per_cm": [1364, 1384, 2051, 2979], "bonded_neighbours_Å": {"Ge50": "O85 1.89, Ge42 2.48, Ge47 2.49, Ge53 2.60", "H74": "Ti81 1.83", "Ti81": "O96 1.79, O118 1.80, O107 1.83, O85 2.13, H74 1.83", "O85": "C83 1.45, Ge50 1.89, Ti81 2.13"}, "loewdin_charges_e": {"Ge50": 0.45, "H74": -0.3, "Ti81": 1.34, "O85": -0.54, "mean of all atoms": 0.03}, "gap_eV": {"r²SCAN+rVV10": 1.39, "HSE06-D3(BJ)": 1.79}, "dipole_e_Å": 0.38}, {"state": "the path's end", "is": "a minimum", "energy_eV": 0.39, "lengths_Å": {"Ge50–O85": 1.85, "Ti81–H74": 1.76, "Ge50–H74": 2.93, "Ti81–O85": 2.28}, "stiff_vibrations_per_cm": [1308, 1382, 1539, 2057, 2975], "bonded_neighbours_Å": {"Ge50": "O85 1.85, Ge47 2.45, Ge42 2.48, Ge53 2.54", "H74": "Ti81 1.76", "Ti81": "H74 1.76, O96 1.79, O118 1.82, O107 1.83, O85 2.28", "O85": "C83 1.46, Ge50 1.85, Ti81 2.28"}, "loewdin_charges_e": {"Ge50": 0.46, "H74": -0.33, "Ti81": 1.31, "O85": -0.54, "mean of all atoms": 0.03}, "gap_eV": {"r²SCAN+rVV10": 1.39, "HSE06-D3(BJ)": 1.79}, "dipole_e_Å": 0.33}, {"state": "the surface after the step", "is": "a minimum", "lengths_Å": {"Ge50–O85": 1.79}, "stiff_vibrations_per_cm": [1354, 2048, 2929], "bonded_neighbours_Å": {"Ge50": "O85 1.79, Ge47 2.45, Ge42 2.46, Ge53 2.52", "O85": "C83 1.43, Ge50 1.79"}, "loewdin_charges_e": {"Ge50": 0.5, "O85": -0.55, "mean of all atoms": 0.03}, "gap_eV": {"r²SCAN+rVV10": 1.38, "HSE06-D3(BJ)": 1.78}, "band_edges_from_the_vacuum_eV": {"r²SCAN+rVV10": {"highest_filled": -4.77, "lowest_empty": -3.39}, "HSE06-D3(BJ)": {"highest_filled": -4.97, "lowest_empty": -3.19}}, "dipole_e_Å": 0.09}, {"state": "the leaving gas", "is": "a molecule of TiC₉H₂₂O₃", "lengths_Å": {"Ti81–H74": 1.72}, "stiff_vibrations_per_cm": [1701], "bonded_neighbours_Å": {"H74": "Ti81 1.72", "Ti81": "H74 1.72, O118 1.78, O96 1.78, O107 1.79"}, "loewdin_charges_e": {"H74": -0.31, "Ti81": 1.28, "mean of all atoms": 0.04}, "homo_lumo_gap_eV": {"r²SCAN+rVV10": 4.86, "HSE06-D3(BJ)": 6.13}}]}, "structures": {"about": "Positions in Å of the reacting groups and the atoms that hold them, with the vacuum along +z. The slab is periodic in its plane, so two bonded atoms may be printed a cell apart. The minima and saddles are r²SCAN+rVV10's.", "the path's start": "Ge42 7.15 6.98 14.02; Ge47 9.97 9.82 14.00; Ge50 9.02 7.95 15.25; Ge53 10.79 6.20 15.26; H74 8.63 8.35 16.68; Ti81 7.84 7.37 19.07; C82 10.59 5.39 19.61; C83 9.43 4.83 18.80; C84 8.59 3.85 19.60; O85 8.61 5.89 18.33; H86 11.15 6.12 19.03; H87 10.22 5.88 20.52; H88 11.27 4.59 19.91; H89 9.83 4.33 17.91; H90 8.18 4.34 20.49; H91 7.75 3.49 18.99; H92 9.19 2.99 19.91; C93 8.84 10.95 18.29; C94 9.76 9.82 18.72; C95 10.74 10.26 19.79; O96 9.00 8.74 19.21; H97 8.13 10.60 17.53; H98 8.27 11.32 19.14; H99 9.41 11.78 17.87; H100 10.32 9.47 17.85; H101 11.39 9.43 20.08; H102 11.37 11.08 19.42; H103 10.21 10.61 20.68; C104 8.76 7.42 22.66; C105 7.40 7.65 22.04; C106 6.26 7.12 22.89; O107 7.34 7.02 20.77; H108 8.83 7.91 23.63; H109 8.93 6.35 22.80; H110 9.55 7.81 22.02; H111 7.26 8.73 21.89; H112 6.38 6.05 23.04; H113 5.30 7.30 22.41; H114 6.26 7.61 23.87; C115 5.16 9.56 19.24; C116 5.10 8.38 18.27; C117 4.13 7.31 18.74; O118 6.38 7.81 18.10; H119 4.19 10.05 19.30; H120 5.90 10.29 18.91; H121 5.44 9.20 20.24; H122 4.79 8.75 17.28; H123 3.13 7.73 18.88; H124 4.06 6.50 18.01; H125 4.47 6.90 19.69", "the saddle": "Ge42 7.15 7.01 14.07; Ge47 10.00 9.80 14.05; Ge50 9.01 7.97 15.41; Ge53 10.84 6.14 15.21; H74 8.02 9.70 16.23; Ti81 7.63 9.50 18.01; C82 10.47 6.93 18.69; C83 9.14 6.65 18.02; C84 8.07 6.24 19.01; O85 8.70 7.82 17.27; H86 11.19 7.36 17.99; H87 10.34 7.62 19.52; H88 10.90 5.99 19.07; H89 9.26 5.84 17.29; H90 7.90 7.01 19.75; H91 7.13 6.02 18.50; H92 8.40 5.33 19.52; C93 5.71 12.79 19.29; C94 6.96 12.59 18.45; C95 8.17 13.26 19.06; O96 7.19 11.21 18.27; H97 4.85 12.27 18.85; H98 5.86 12.40 20.30; H99 5.47 13.85 19.37; H100 6.78 13.02 17.45; H101 9.07 13.05 18.47; H102 8.03 14.34 19.08; H103 8.33 12.92 20.08; C104 10.32 10.69 20.65; C105 8.94 10.06 20.66; C106 8.77 9.10 21.84; O107 8.75 9.35 19.46; H108 10.49 11.28 21.56; H109 11.09 9.92 20.59; H110 10.43 11.35 19.78; H111 8.18 10.85 20.74; H112 9.51 8.30 21.79; H113 7.77 8.66 21.82; H114 8.90 9.63 22.78; C115 4.99 9.04 20.29; C116 4.82 8.67 18.83; C117 4.13 7.32 18.66; O118 6.08 8.62 18.19; H119 4.02 9.14 20.78; H120 5.53 9.99 20.38; H121 5.56 8.26 20.80; H122 4.22 9.45 18.32; H123 3.12 7.36 19.06; H124 4.08 7.05 17.61; H125 4.69 6.55 19.20", "the path's end": "Ge42 7.15 7.00 14.08; Ge47 9.98 9.84 14.05; Ge50 9.09 7.94 15.31; Ge53 10.85 6.11 15.20; H74 8.16 10.57 16.22; Ti81 7.76 10.17 17.88; C82 10.68 7.58 18.47; C83 9.28 7.24 18.01; C84 8.32 7.01 19.15; O85 8.79 8.29 17.11; H86 11.33 7.79 17.62; H87 10.66 8.46 19.11; H88 11.11 6.73 19.01; H89 9.30 6.31 17.42; H90 8.26 7.88 19.80; H91 7.32 6.78 18.78; H92 8.68 6.16 19.74; C93 5.15 12.91 19.13; C94 6.50 13.05 18.46; C95 7.41 13.99 19.24; O96 7.11 11.79 18.31; H97 4.50 12.23 18.58; H98 5.27 12.53 20.15; H99 4.66 13.88 19.19; H100 6.35 13.46 17.45; H101 8.42 13.99 18.82; H102 7.02 15.01 19.19; H103 7.47 13.68 20.28; C104 10.74 11.67 19.97; C105 9.43 10.96 20.25; C106 9.49 10.09 21.49; O107 9.10 10.16 19.13; H108 11.02 12.32 20.80; H109 11.54 10.94 19.82; H110 10.66 12.28 19.07; H111 8.64 11.71 20.38; H112 10.25 9.32 21.38; H113 8.53 9.61 21.67; H114 9.74 10.70 22.37; C115 5.33 9.33 20.28; C116 5.09 9.04 18.80; C117 4.47 7.67 18.59; O118 6.30 9.12 18.08; H119 4.39 9.35 20.83; H120 5.83 10.29 20.40; H121 5.97 8.55 20.70; H122 4.40 9.81 18.40; H123 3.46 7.63 19.02; H124 4.40 7.44 17.53; H125 5.07 6.90 19.08"}, "notes_on_the_results": {"doubts": ["In the saddle the molecule comes within 2.4 Å of its periodic image, so the values are those of a crowded layer."]}, "run_times": ["search for the step's paths with the learned potential PET-MAD and D3(BJ) (125 atoms): 8,663 s on 16 vCPUs (AMD EPYC).", "first guesses at the step's saddles with the learned potential PET-MAD and D3(BJ) (125 atoms): 807 s on 16 vCPUs (AMD EPYC).", "searches for saddles and their ends with a learned potential, and not DFT, 3 runs (125 atoms): 27 to 191 s each on one shared H100.", "turning groups about their bonds, with no energies: 4 s on 4 vCPUs (AMD EPYC).", "relaxations with a learned potential, and not DFT, 2 runs (90 to 125 atoms): 11 to 32 s each on one shared H100.", "checks of the proposed structures with the learned potential PET-MAD and D3(BJ), 2 runs (125 atoms): 237 to 428 s each on 8 vCPUs (Intel Xeon).", "r²SCAN+rVV10 relaxation in our DFT code, with the learned potential PET-MAD choosing the steps, 10 runs (80 to 125 atoms): 64 to 378 s each on 16 vCPUs (AMD EPYC, Intel Xeon).", "r²SCAN+rVV10 single point in our DFT code, with a search for lower electronic states, 13 runs (80 to 125 atoms): 121 to 659 s each on 16 vCPUs (AMD EPYC, Intel Xeon, Intel Xeon 6975P-C).", "r²SCAN+rVV10 relaxation of a molecule in our DFT code, with the learned potential PET-MAD choosing the steps, 2 runs (35 to 45 atoms): 53 to 93 s each on 16 vCPUs (AMD EPYC).", "r²SCAN+rVV10 single point of a molecule in our DFT code, with a search for lower electronic states, 2 runs (35 to 45 atoms): 70 to 74 s each on 16 vCPUs (AMD EPYC).", "r²SCAN+rVV10 search for saddles and their ends in our DFT code, with the learned potential PET-MAD choosing the steps (125 atoms): 3,008 s on 16 vCPUs (AMD EPYC).", "search for the lowest product with the learned potential PET-MAD and D3(BJ) (125 atoms): 674 s on 16 vCPUs (AMD EPYC).", "rev-vdW-DF2 single point in our DFT code, with a search for lower electronic states, 2 runs (80 to 90 atoms): 102 to 213 s each on 16 vCPUs (AMD EPYC, AMD EPYC 9755).", "RPBE single point in our DFT code, with a search for lower electronic states, 2 runs (80 to 90 atoms): 86 to 166 s each on 16 vCPUs (AMD EPYC, Intel Xeon).", "HSE06-D3(BJ) single point in our DFT code, with a search for lower electronic states (90 atoms): 25 s on one H100.", "ωB97M-V single point in our DFT code, with a search for lower electronic states (90 atoms): 67 s on one H100.", "rev-vdW-DF2 single point of a molecule in our DFT code, with a search for lower electronic states, 2 runs (35 to 45 atoms): 37 to 38 s each on 16 vCPUs (AMD EPYC, Intel Xeon).", "RPBE single point of a molecule in our DFT code, with a search for lower electronic states, 2 runs (35 to 45 atoms): 27 to 30 s each on 16 vCPUs (AMD EPYC, Intel Xeon).", "HSE06-D3(BJ) single point of a molecule in our DFT code, with a search for lower electronic states (45 atoms): 26 s on one H200.", "ωB97M-V single point of a molecule in our DFT code, with a search for lower electronic states (45 atoms): 27 s on one H200.", "HSE06-D3(BJ) single point of a molecule in our DFT code, with a search for lower electronic states (35 atoms): 13 s on one H100.", "ωB97M-V single point of a molecule in our DFT code, with a search for lower electronic states (35 atoms): 24 s on one H100.", "HSE06-D3(BJ) single point in our DFT code, with a search for lower electronic states (80 atoms): 788 s on 16 vCPUs (AMD EPYC).", "ωB97M-V single point in our DFT code, with a search for lower electronic states (80 atoms): 2,985 s on 16 vCPUs (AMD EPYC).", "rev-vdW-DF2 single points on 4 structures in our DFT code, with a search for lower electronic states (125 atoms): 594 s on 16 vCPUs (Intel Xeon).", "RPBE single points on 4 structures in our DFT code, with a search for lower electronic states (125 atoms): 398 s on 16 vCPUs (AMD EPYC).", "HSE06-D3(BJ) single points on 4 structures in our DFT code, with a search for lower electronic states (125 atoms): 109 s on one H100.", "ωB97M-V single points on 4 structures in our DFT code, with a search for lower electronic states (125 atoms): 299 s on one H100.", "r²SCAN+rVV10 force constants by finite differences in our DFT code, 7 runs (35 to 125 atoms): 196 to 3,022 s each on 16 vCPUs (AMD EPYC, Intel Xeon)."]}